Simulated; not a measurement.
{"formula": "ThCr2Ge2", "space_group": "I4/mmm", "property": "electric field gradients and quadrupole couplings", "method": {"name": "r²SCAN", "program": "dft", "known_error": "In our tests on 74 crystals, none a known magnet or with a U, 83 quadrupole couplings lay typically 10% from the measured ones, but small ones can be far off, and in four salts with nearly degenerate d orbitals Fe's Mössbauer splittings were mostly 1.6 to 3 times too large."}, "notes": ["The gradients are for atoms at rest. Vzz is the tensor's principal value of largest size. A coupling is the size of eQVzz/h, for the isotope's tabulated quadrupole moment Q (Stone, IAEA, INDC(NDS)-0833, 2021).", "Spin–orbit coupling is left out, which can move the gradients at and beside Th. In our tests it moved some heavy elements' by next to nothing, and Bi's in Bi₂Se₃ by over half.", "We haven't compared a gradient at Th with measurement, so the known error doesn't cover it.", "The gradients are those of the magnetic state, whose order, uneven filling of the orbitals or slight distortion can give a site a gradient or an asymmetry that the structure's symmetry forbids. Where it makes a site's atoms differ, the largest is given. An NQR line leaves out the hyperfine field of that order, which would split it.", "The remaining notes are on the crystal's structure and ground state.", "r²SCAN can give a metal moments that are too large, or that the real one lacks, and can choose the wrong order.", "r²SCAN's large moments on Cr made several metals' volumes over 5% too large in our tests."], "caution": "Some of these results are doubtful; see the notes after them.", "structure": {"cell": {"a": 4.197, "c": 10.775}, "sites": [["Th", "2a", 0, 0, 0], ["Cr", "4d", 0, 0.5, 0.25], ["Ge", "4e", 0, 0, 0.3835]], "relaxed_in": "r²SCAN", "starting_structure": "a calculated one from the Materials Project"}, "values": {"sites": {"Th": {"Vzz_1e21_V_per_m2": -4.57, "asymmetry": 0.0, "isotope": "229Th", "quadrupole_coupling_size_MHz": 343, "highest_NQR_line_MHz": 103}, "Cr": {"Vzz_1e21_V_per_m2": 1.66, "asymmetry": 0.0, "Vzz_axis": "along c", "isotope": "53Cr", "quadrupole_coupling_size_MHz": 6.01, "highest_NQR_line_MHz": 3.0}, "Ge": {"Vzz_1e21_V_per_m2": 9.88, "asymmetry": 0.0, "isotope": "73Ge", "quadrupole_coupling_size_MHz": 46.8, "highest_NQR_line_MHz": 7.81}}}, "ground_state": {"method": "r²SCAN", "program": "dft", "energy_above_hull_meV_per_atom": 0, "magnetic_order": "antiferromagnetic"}, "notes_on_the_results": {"notes": ["By Löwdin's projections, Cr's d orbitals hold 5.01 electrons, and dxy + dx²−y² − (dxz + dyz)/2 − dz² is +0.06, with z along the axis of Vzz. These counts move charge from anions to cations, so they compare only between sites with like neighbours, and to about 0.03 electron. A positive imbalance makes Vzz more positive, but uneven p orbitals, which aren't counted, often outweigh it.", "At Th and Ge, a coarser mesh of k-points may change the gradient by up to a quarter, or by 0.04 × 10²¹ V/m² where it is small."]}, "run_times": {"this_property": ["r²SCAN single point with electric field gradients (5 atoms, 4,000 k-points, spin-polarised): 44 s on 16 vCPUs (AMD EPYC).", "r²SCAN single point with electric field gradients (5 atoms, 1,944 k-points, spin-polarised): 63 s on 4 vCPUs (AMD EPYC).", "r²SCAN single point (5 atoms, 864 k-points, spin-polarised): 46 s on 4 vCPUs (AMD EPYC).", "Together these used 19 vCPU-minutes."]}}